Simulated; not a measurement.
{"formula": "Na3AgU2Se6", "space_group": "C2/m", "property": "band gap", "method": {"name": "HSE06, without phonons or spin–orbit coupling", "program": "dft", "known_error": "We have no test on such magnets, and in our tests on four magnetic dioxides of actinides HSE06 missed the measured gap by 0.3 eV on average."}, "notes": ["The least direct gap is taken within one spin.", "HSE06's band edges were sought on its k-mesh, at points where the ground state's bands lie at or near their edges, and where its own levels pointed to a narrower gap. So a place that symmetry doesn't fix is usually taken from those bands, and is only rough.", "HSE06 with spin–orbit coupling isn't set up here for magnets.", "Spin–orbit coupling, which is left out, splits a partly filled f shell, and may change this gap markedly.", "Coordinates of k are in the reciprocal axes of the conventional cell.", "The remaining notes are on the crystal's structure and ground state.", "A partly filled 5f shell has several states in r²SCAN, and a calculation can end in one that is up to 0.1 eV per atom above the lowest, with another gap and another ranking of the magnetic orders.", "The ground state's moments on uranium are the spins alone, without the orbital moments that spin–orbit coupling brings. The real moments on uranium, and their order, may be quite different, or they may vanish.", "r²SCAN puts the filled 5f levels of uranium too high and the empty ones too low, which can close a gap, and then makes its magnetic order unreliable.", "The ground state's two gaps alone don't show whether spin–orbit coupling has inverted the bands.", "r²SCAN+rVV10 can give a metal moments that are too large, or that the real one lacks, and can choose the wrong order."], "caution": "Some of these results are doubtful; see the notes after them.", "structure": {"cell": {"a": 7.126, "b": 12.321, "c": 7.261, "beta": 109.07}, "sites": [["Na", "2a", 0, 0, 0], ["Na", "4g", 0, 0.3397, 0], ["Ag", "2d", 0, 0.5, 0.5], ["U", "4h", 0, 0.1675, 0.5], ["Se", "4i", 0.2321, 0, 0.7344], ["Se", "8j", 0.2483, 0.1729, 0.2652]], "relaxed_in": "r²SCAN+rVV10", "starting_structure": "a calculated one from the Alexandria database"}, "values": {"band_gap_eV": 2.01, "gap_type": "indirect", "valence_top_at": "Γ", "conduction_bottom_at": "near k = (0.14, 1, −0.19)", "least_direct_gap_eV": 2.13, "least_direct_gap_at": "zone-boundary point k = (0, 1, 0)", "band_gap_with_spin_orbit_eV": null}, "ground_state": {"method": "r²SCAN+rVV10", "program": "dft", "energy_above_hull_meV_per_atom": 2, "band_gap_eV": 0.0, "band_gap_with_spin_orbit_eV": 0.08, "magnetic_order": "ferromagnetic", "kind_of_order_is_decided_in_this_method": false}, "notes_on_the_results": {"notes": ["Both edges belong to the majority spin.", "HSE06's state is the lower of two that were found with the d or f orbitals filled differently, by 46 meV per atom.", "The structure was relaxed as a metal's, since r²SCAN+rVV10 leaves it no gap.", "The remaining notes are on the crystal's structure and ground state.", "The magnetic order is undecided, since the lowest states are too close to rank with confidence.", "The ground state's bands, in r²SCAN+rVV10, touch or overlap only slightly, and that functional can close a real gap."]}, "run_times": {"this_property": ["HSE06 single point with band energies (12 atoms, 63 k-points, bands at 10 k-points, spin-polarised): 14 min on 16 vCPUs (Intel Xeon).", "HSE06 single point with band energies (12 atoms, 63 k-points, bands at 10 k-points, spin-polarised): 62 min on 32 vCPUs (Intel Xeon).", "PBEsol+U single point, 2 runs (12 atoms, 8 k-points, spin-polarised): 26 to 72 s each on 4 vCPUs (Intel Xeon).", "PBEsol+U search for the lowest filling of the orbitals (12 atoms, 8 k-points, spin-polarised, light settings): 9.5 min on 4 vCPUs (Intel Xeon).", "Together these used 37 vCPU-hours."]}}